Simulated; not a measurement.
{"formula": "BaSi4O9", "space_group": "P321", "property": "point defect", "of": {"defect": "interstitial O"}, "method": {"name": "HSE06 supercell at one k-point, with the atoms held where r²SCAN left them after a search in PBEsol, and corrected for its size", "program": "VASP 6.6.1, with our DFT code for the band gap and the permittivities, and pydefect 0.10.1 for the correction"}, "notes": ["Charges from +2 to −2 were calculated, in a supercell of 126 atoms whose images lie 11.3 Å apart. There, at one mean-value k-point, away from Γ, VASP relaxed 20 defect structures with PBEsol, and then, with r²SCAN, the best at each charge that the defect held. A relaxation stops, often at its first step in the second functional, once it is predicted to gain under 4 meV more in the first or 8 meV in the second, and that gain is counted. One that runs out of steps may have up to 50 meV left. The size correction (after Kumagai and Oba) uses a static permittivity of 8.3 to 9.2 by axis.", "Each charge's spin was chosen at a k-point that splits degenerate levels, and in PBEsol unless another came close there, so a higher one may be the true one. Only its likeliest places were calculated, so a lower one may have been missed. Only the nearest neighbours are listed, so longer bonds may be left out.", "The remaining notes are on the crystal's structure and ground state.", "The measured crystal that matches it was made under high pressure, and may be only metastable at normal pressure.", "A real form can lie above another if it is made at high pressure or temperature. DFT can also misrank two forms, as r²SCAN puts rutile above anatase, and hcp Co above bcc.", "The gap in r²SCAN is typically 20 to 30% too narrow, by our tests."], "caution": "Some of these results are doubtful; see the notes after them.", "structure": {"cell": {"a": 11.266, "c": 4.487}, "sites": [["Ba", "3e", 0.3343, 0, 0], ["Si", "1a", 0, 0, 0], ["Si", "2d", "1/3", "2/3", 0.9032], ["Si", "3f", 0.8188, 0, 0.5], ["Si", "6g", 0.1477, 0.6649, 0.4125], ["O", "3f", 0.5289, 0, 0.5], ["O", "6g", 0.0713, 0.1491, 0.7657], ["O", "6g", 0.1114, 0.7863, 0.33], ["O", "6g", 0.186, 0.6018, 0.1308], ["O", "6g", 0.2586, 0.7406, 0.6759]], "relaxed_in": "r²SCAN", "starting_structure": "a measured one from the Crystallography Open Database"}, "values": {"host_band_gap_eV": 6.45, "stable_charges": [2, 0, -1, -2], "transition_levels": [{"charges": "+2/0", "above_valence_band_eV": 1.0, "below_conduction_band_eV": 5.46}, {"charges": "0/-1", "above_valence_band_eV": 3.51, "below_conduction_band_eV": 2.94}, {"charges": "-1/-2", "above_valence_band_eV": 4.79, "below_conduction_band_eV": 1.66}]}, "ground_state": {"method": "r²SCAN", "program": "our DFT code", "energy_above_hull_meV_per_atom": 30, "magnetic_order": "none"}, "notes_on_the_results": {"notes": ["VASP then ran HSE06 on five of the defect's structures and on the perfect cell, with the atoms held. Those are the states that were stable in r²SCAN or might become so, and the hybrid hasn't tested any other charge. The valence-band top is the perfect cell's highest level, moved by r²SCAN's step from its k-point to the true top, and the gap of 6.5 eV is HSE06's by our DFT code.", "As the Fermi level rises through the gap, the defect's charge goes from +2 to 0, then −1, then −2. (+2/0) lies 1.00 eV above the valence-band top and 5.46 eV below the conduction-band bottom. It takes more than one electron at once (negative U), and there the charge +1 lies 0.27 eV higher. (0/−1) lies 3.51 eV above the valence-band top and 2.94 eV below the conduction-band bottom. (−1/−2) lies 4.79 eV above the valence-band top and 1.66 eV below the conduction-band bottom.", "Counting from the valence-band top, the study from r²SCAN's energies, in the same gap, has (+2/0) at 1.03 eV; (0/−1) at 3.32 eV; (−1/−2) at 4.80 eV.", "At a charge of −2, it has 2 Ba at 2.26 Å and 4 O at 2.61 to 2.66 Å. At a charge of −1, with one unpaired electron and 92% of the atoms' spin on two O, it has 1 Si at 1.61 Å, and one O atom has moved 1.1 Å away from it. At a charge of 0, it has 1 O at 1.47 Å and 1 Si at 1.68 Å, and one O atom has moved 0.8 Å away from it. At a charge of +2, with two unpaired electrons and 94% of the atoms' spin on two O, it has 1 O at 1.24 Å, and 2 Si atoms have moved 0.8 Å away from it.", "At a charge of +2, HSE06 leaves a force of 2.3 eV/Å, net of any in the perfect cell, on an atom, so that state might gain up to some tenths of an eV by relaxing.", "HSE06 often makes so wide a gap too narrow, by a few tenths of an eV or, in the widest, by over 2 eV, so levels may lie further from one edge or both than is given, and one just inside the true gap may be missed.", "The remaining notes are on the crystal's structure and ground state.", "The crystal's relaxation began in space group P3 with 42 atoms in the primitive cell, and ended within 0.03 Å of the higher symmetry of space group P321.", "Another structure of this formula, one from the Materials Project in space group P-6c2, lies 21 meV per atom below the crystal."], "on_the_method": {"known_error": "This sort of defect wasn't checked systematically, but donors' levels deeper than 0.1 eV were 0.3 eV from measured ones on average, and anion vacancies' 0.5 eV."}}, "run_times": {"this_property": ["Our DFT code, r²SCAN single point (42 atoms, 20 k-points): 67 s on 4 vCPUs (AMD EPYC 7R43).", "Our DFT code, HSE06 single point with band energies (42 atoms, 20 k-points, bands at 1 k-point): 3.0 min on 16 vCPUs (AMD EPYC).", "Our DFT code, r²SCAN single point with band energies (42 atoms, 45 k-points, bands at 4 k-points): 14 s on 16 vCPUs (AMD EPYC).", "Our DFT code, r²SCAN DFPT Γ-point phonons, permittivity and Born charges with their ground state (42 atoms, 20 k-points, further k-points of its own for the field's response): 2.5 min on 16 vCPUs (AMD EPYC).", "pydefect, finite-size charge corrections, 21 runs: 2 to 4 s each on 4 vCPUs, summing to 56 s.", "Its runs, timed or not, include those on the perfect crystal, and the semilocal search for the defect's structures."]}}